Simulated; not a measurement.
{"formula": "Mn3CoNi12", "space_group": "P4/mmm", "property": "orbital make-up of the electronic states", "method": {"name": "r²SCAN, with Löwdin's projections of the states", "program": "our DFT code", "known_error": "In our tests on 61 crystals, our DFT code and VASP agreed within 0.05 eV on a centre and 1 point on a share nine times in ten, but another choice of orbitals often changes a share by 10 to 60% of itself, and typically moves a centre by 0.1 eV, or by 0.3 for an early metal's d and 0.7 for a metal's p."}, "notes": ["Our DFT code projects the states on free atoms' orbitals, made orthogonal by Löwdin's method, and our own script averages over energy, so counts and shares are approximate.", "A shell's centre is the mean energy of the middle 80% of its filled states, over all its element's atoms, and its marks are the means around their 10% and 90% points. Its count includes its share of the bonds, so a formally empty shell has one too.", "Energies are from the Fermi level, and states are counted down to −12 eV. A shell may have gaps between its marks, so its centre is a mean and needn't be a level. Weight in a distant band can pull a mark far out, and the centre too.", "Densities of states are of both spins, and are converged to about 5%, except beside narrow peaks and in dips. Those at the Fermi level are averaged over about 0.1 eV, so beside a steep edge they take in its tail.", "The rest of the states lies in shells that aren't named, such as most elements' outer s, or in no orbital, as between the atoms. Most metals' empty p shells aren't projected on, so their neighbours' counts and shares take in part of that weight.", "The remaining notes are on the crystal's structure and ground state.", "r²SCAN puts the magnetic metals Cr, Fe and Co too low in energy beside many of their compounds, so one that has been made can seem unstable, most of all where that element is among its competing phases.", "r²SCAN can give a metal moments that are too large, or that the real one lacks, and can choose the wrong order."], "values": {"filled_shells": {"Mn 3d": {"electrons_per_atom": 5.7, "centre_eV": -2.6, "lower_mark_eV": -4.7, "upper_mark_eV": -0.8}, "Co 3d": {"electrons_per_atom": 7.7, "centre_eV": -3.26, "lower_mark_eV": -5.2, "upper_mark_eV": -1.0}, "Ni 3d": {"electrons_per_atom": 8.8, "centre_eV": -2.28, "lower_mark_eV": -4.2, "upper_mark_eV": -0.9}}, "states_at_the_fermi_level_per_eV_per_atom": 0.63, "mean_states_per_eV_per_atom_in_ranges_from_the_fermi_level": {"−1.5 to 0 eV": 1.69, "−0.3 to 0 eV": 0.52, "0 to 0.3 eV": 0.73, "0 to 1.5 eV": 0.53}, "shares_at_the_fermi_level_percent": {"Ni 3d": 64, "Co 3d": 18, "Mn 3d": 5, "the rest": 14}, "states_at_the_fermi_level_per_eV_per_atom_of_its_element": {"Mn 3d": 0.16, "Co 3d": 1.75, "Ni 3d": 0.53}}, "structure": {"cell": {"a": 3.534, "c": 14.146}, "sites": [["Mn", "1a", 0, 0, 0], ["Mn", "2g", 0, 0, 0.2509], ["Co", "1b", 0, 0, 0.5], ["Ni", "1c", 0.5, 0.5, 0], ["Ni", "1d", 0.5, 0.5, 0.5], ["Ni", "2h", 0.5, 0.5, 0.2531], ["Ni", "4i", 0, 0.5, 0.126], ["Ni", "4i", 0, 0.5, 0.3797]], "relaxed_in": "r²SCAN", "starting_structure": "a calculated one from the Alexandria database"}, "ground_state": {"method": "r²SCAN", "program": "our DFT code", "energy_above_hull_meV_per_atom": 2, "magnetic_order": "ferromagnetic"}, "notes_on_the_results": {"notes": ["Within 1.5 eV of the Fermi level the density of states, per eV and atom and averaged over about 0.1 eV, is highest (2.84) at −1.30 eV. Within 1.5 eV of the Fermi level it is lowest (0.21) at +1.15 eV."]}, "run_times": {"this_property": ["Our DFT code, r²SCAN single point with density of states, 2 runs (16 atoms, 1,805-point k-mesh for the density of states, spin-polarised): 62 s (300 k-points) and 2.8 min (900 k-points) on 16 vCPUs (AMD EPYC)."]}}